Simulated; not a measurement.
{"formula": "V5O9", "space_group": "P-1", "property": "relaxed structure and ground state", "method": {"name": "BLYP", "program": "dft", "in_general": "The crystal is relaxed with density functional theory in a plane-wave PAW code, using BLYP, a GGA functional, with spin. DFT starts from a learned potential's guess (PET-MAD or PET-OMat) where that lies near the starting structure, and from the starting structure too where the guess goes far. A few collinear magnetic orders are tried wherever a moment survives, and the relaxation keeps the starting symmetry unless such an order lowers it. All this is at 0 K, for perfectly ordered crystals, without zero-point energy, spin–orbit coupling, a Hubbard U or long-range dispersion forces.", "caveats": ["The ground state's runs didn't search the filling of the open d or f shell, so a state of lower energy, perhaps with a gap, may have been missed."]}, "values": {"volume_Å3_per_atom": 10.49, "density_g_per_cm3": 4.51, "formation_energy_eV_per_atom": -2.479, "band_gap_eV": 0.0, "magnetic_order": "ferromagnetic", "net_spin_moment_μB_per_formula_unit": 7.0, "largest_atomic_spin_moment_μB": 1.28}, "structure": {"cell": {"a": 5.567, "b": 7.115, "c": 8.492, "alpha": 69.43, "beta": 75.26, "gamma": 70.74}, "sites": [["V", "1a", 0, 0, 0], ["V", "1c", 0, 0.5, 0], ["V", "2i", 0.2812, 0.1729, 0.5814], ["V", "2i", 0.2786, 0.675, 0.5771], ["V", "2i", 0.3457, 0.6661, 0.2007], ["V", "2i", 0.344, 0.1589, 0.2067], ["O", "2i", 0.027, 0.6848, 0.7595], ["O", "2i", 0.0588, 0.7075, 0.4222], ["O", "2i", 0.0937, 0.6935, 0.0763], ["O", "2i", 0.2562, 0.9644, 0.1401], ["O", "2i", 0.2864, 0.9949, 0.7989], ["O", "2i", 0.3127, 0.9697, 0.4607], ["O", "2i", 0.3727, 0.3452, 0.9788], ["O", "2i", 0.4125, 0.3529, 0.3198], ["O", "2i", 0.416, 0.3678, 0.6324]], "relaxed_in": "BLYP", "starting_structure": "a measured one from the Crystallography Open Database", "before_relaxation": {"space_group": "P-1", "cell": {"a": 5.472, "b": 7.002, "c": 8.352, "alpha": 69.5, "beta": 75.09, "gamma": 71.01}, "sites": [["V", "1a", 0, 0, 0], ["V", "1c", 0, 0.5, 0], ["V", "2i", 0.2776, 0.1763, 0.5753], ["V", "2i", 0.2829, 0.6731, 0.5795], ["V", "2i", 0.3466, 0.6634, 0.203], ["V", "2i", 0.35, 0.1549, 0.208], ["O", "2i", 0.0272, 0.6879, 0.7593], ["O", "2i", 0.063, 0.7005, 0.4184], ["O", "2i", 0.085, 0.6939, 0.0793], ["O", "2i", 0.2566, 0.9657, 0.1373], ["O", "2i", 0.2822, 0.9892, 0.8004], ["O", "2i", 0.3109, 0.9667, 0.4596], ["O", "2i", 0.3743, 0.3509, 0.977], ["O", "2i", 0.4056, 0.3499, 0.3226], ["O", "2i", 0.4173, 0.3655, 0.6333]]}}, "measured": ["Measured at an unlisted temperature: a = 5.472 Å, b = 7.002 Å, c = 8.352 Å, α = 69.50°, β = 75.09° and γ = 71.01° (Journal of Solid State Chemistry, 1991; COD 1008536). The relaxed volume is 5.0% larger. In the measured cell, the relaxed fractional coordinates put every atom within 0.07 Å of its measured place."], "notes_on_the_results": {"notes": ["Relaxed V₅O₉: space group P-1, 28 atoms in the primitive cell, 10.49 Å³ per atom, 4.51 g/cm³", "Neighbours: V1, V2, V3, V4, V5 and V6 have 6 O at 1.80 to 2.21 Å [VO₆ octahedron, uneven bonds, angles 76 to 107°]. O1, O3, O4, O5 and O7 have 3 V at 1.81 to 2.02 Å. O2 has 3 V (1 at 1.80, 1 at 1.92 and 1 at 2.17 Å, the nearest two 132° apart). O6 and O9 have 4 V at 1.99 to 2.16 Å. O8 has 4 V (2 at 2.05, 1 at 2.11 and 1 at 2.21 Å). The shortest V–V distance is 2.83 Å.", "Formation energy: −2.479 eV per atom, from bcc V (space group Im-3m) and O₂ molecules.", "Magnetism: ferromagnetic, with a net moment of 7.00 μB per formula unit (μ₀M = 0.556 T). The moments within atomic spheres, whose radii are about 0.4 of each atom's shortest bond and so grow with it, are V1 1.24, V2 1.28, V3 0.92, V4 1.05, V5 1.09, V6 1.21, O1 −0.07, O2 −0.07, O3 −0.05, O4 −0.07, O5 −0.06, O7 −0.06 μB.", "This is the lowest state found from 46 collinear starts. On the structure relaxed from parallel spins, rougher runs with fewer k-points give the states these energies in meV per V, by the share of pairs that are opposed: parallel, 0; all of V3–V4 at 2.83 Å, none of V2–V6 at 2.88 Å, none of V3–V6 at 2.97 Å, none of V4–V5 at 3.04 Å, all of V3–V4 at 3.40 Å, none of V2–V4 at 3.49 Å and none of V4–V6 at 3.52 Å, +26; none of V3–V4 at 2.83 Å, none of V2–V6 at 2.88 Å, all of V3–V6 at 2.97 Å, none of V4–V5 at 3.04 Å, none of V3–V4 at 3.40 Å, none of V2–V4 at 3.49 Å and none of V4–V6 at 3.52 Å, +36. With each relaxed and with the full k-points, the best other state lies 19.9 meV per V higher. The list leaves out further states, from +37 up.", "Band gap (BLYP): none, so it is a metal. The density of states at the Fermi level, averaged over about 0.1 eV, is 0.45 per eV per atom. Its spin polarisation is 100%, in favour of the majority spin. It is a half-metal: the minority spin has a gap of 2.65 eV, with the Fermi level 2.37 eV above the gap's lower edge."]}, "run_times": {"this_calculation": ["The learned potential PET-OMat, first guess at the structure, which DFT may not use (28 atoms): 11 s on 4 vCPUs (AMD EPYC).", "BLYP single point, 35 runs: from 7 s (28 atoms, 36 k-points, spin-polarised) to 2.4 min (56 atoms, 168 k-points, spin-polarised) on 16 vCPUs, summing to 16 min.", "BLYP relaxation, 4 runs (spin-polarised): from 67 s to 3.4 min (both of those: 56 atoms, 80 k-points, 7 steps) on 16 vCPUs (AMD EPYC), summing to 7.5 min.", "BLYP single point, 17 runs (spin-polarised, light settings): from 19 s to 7.9 min (both of those: 28 atoms, 72 k-points) on 16 vCPUs, summing to 61 min.", "BLYP single point, 3 runs (56 atoms, 40 k-points, spin-polarised, light settings): 5.3 to 8.6 min each on 32 vCPUs, summing to 21 min.", "BLYP single point, with its SCF unconverged, 2 runs (56 atoms, 40 k-points, spin-polarised, light settings): 2.8 to 8.6 min each on 16 vCPUs.", "BLYP relaxation (56 atoms, 80 k-points, spin-polarised, 14 steps): 12 min on 16 vCPUs (AMD EPYC).", "BLYP single point with band energies, 3 runs (28 atoms, 336 k-points, spin-polarised): from 62 s (bands at 45 k-points) to 2.1 min (bands at 197 k-points) on 16 vCPUs (AMD EPYC), summing to 5.2 min.", "Together these used 41 vCPU-hours."]}}